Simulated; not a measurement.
{"formula": "NiRh6Pt", "space_group": "P4/mmm", "property": "optical response and colour of a metal", "method": {"name": "r²SCAN", "program": "dft", "known_error": "In our tests on 21 metals, its reflectance near 633 nm missed the measured one by 4 percentage points in the median, but by 19 to 28 in copper, TiN and AuAl₂, and in an earlier test by 38 in VN."}, "notes": ["The spectrum is that of independent particles, without local fields or spin–orbit coupling. The free electrons' damping isn't calculated, but taken as 0.1 eV. The transitions between bands are smeared by 0.1 eV, and their lifetimes, which would smooth peaks and dips, are left out.", "A reflectance is a flat surface's at normal incidence, and the colour is that of its mirror reflection in daylight. They and ε are means over polarisations. The film is free-standing and has that mean ε, and the sunlight is AM1.5G. The sphere is far smaller than the wavelength, and a value for a range is a mean over photon energy. The dip is the lowest clear local minimum from 390 to 750 nm, and its place is only rough.", "These are the figures of the magnetic order that is given, and can change much with that order. The plasma energy and colour can be far off if the moments are false.", "The lowest plasmon is taken as the first energy at which ε₁ rises through zero with an ε₂ under 2, or under 5 if that zero is sharp. The strongest peak of energy loss can lie far higher. Over 8 eV ε₁ often grazes zero, so the plasmon can be many eV wide, and another zero could have counted. Its energy hasn't been tested against measurement.", "The remaining notes are on the crystal's structure and ground state.", "r²SCAN can give a metal moments that are too large, or that the real one lacks, and can choose the wrong order."], "structure": {"cell": {"a": 3.792, "c": 7.6}, "sites": [["Ni", "1a", 0, 0, 0], ["Rh", "1c", 0.5, 0.5, 0], ["Rh", "1d", 0.5, 0.5, 0.5], ["Rh", "4i", 0, 0.5, 0.2424], ["Pt", "1b", 0, 0, 0.5]], "relaxed_in": "r²SCAN", "starting_structure": "a calculated one from the Alexandria database"}, "values": {"unscreened_plasma_energy_of_free_electrons_eV": 6.87, "least_unscreened_plasma_energy_over_polarisations_eV": 6.41, "polarisation_of_plasmon_and_onset": "none, as they are those of the mean ε", "lowest_plasmon_eV": 8.76, "interband_onset_eV": null, "reflectance_percent": {"450 nm": 74, "550 nm": 79, "633 nm": 80, "650 nm": 80}, "permittivity_at_633_nm": {"ε1": -32, "ε2": 31}, "dip_in_reflectance": {"wavelength_nm": 420, "reflectance_percent": 71}, "interband_ε2": {"0.5 eV": 193, "0.75 eV": 96, "1 eV": 63, "1.25 eV": 55, "1.5 eV": 45, "2 eV": 29, "3 eV": 16, "5 eV": 4.3}, "plasmonic_quality_−ε1/ε2_at_633_nm": 1.0, "colour_CIELAB": {"L*": 91, "a*": -1, "b*": 4, "C*": 4}, "sunlight_absorbed_by_an_opaque_piece_percent": 19, "daylight_through_a_10_nm_film_percent": 12, "width_of_hyperbolic_range_eV": 0.0, "absorption_of_a_small_sphere_in_water_um2_per_um3": {"400 to 700 nm": 7.9, "700 to 1350 nm": 1.7}, "mean_interband_ε2_from_800_to_2500_nm": 79}, "ground_state": {"method": "r²SCAN", "program": "dft", "energy_above_hull_meV_per_atom": 45, "magnetic_order": "ferromagnetic"}, "notes_on_the_results": {"notes": ["The free electrons' plasma energy is 6.87 eV (7.1 across c and 6.4 along c). With the transitions between bands, the lowest plasmon lies at 8.76 eV, where the mean ε₁ rises through zero and ε₂, with the free electrons' part, is 1.7.", "The mean ε₂ of the transitions between bands is already over 1 at 0.3 eV, the lowest energy that is looked at, so no onset is given. A clear window, in which it stays under 1 just above the plasmon, is looked for only where the plasmon lies under 5 eV.", "The absorption of a small sphere of it in water has no strong, clear peak between 0.5 and 5 eV, but rises to 102 μm² per μm³ by 5 eV. The sphere's plasmon needs ε₁ near −3.5 and a small ε₂."]}, "run_times": {"this_property": ["r²SCAN single point with independent-particle optics (8 atoms, 810 k-points, 405-point k-mesh for the optics, 148 bands, k·p interpolation between the k-points, spin-polarised): 5.0 min on 4 vCPUs (Intel Xeon)."]}}